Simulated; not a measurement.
{"series": "Responses to fields and strains: AlN with 4 X on cation sites and 4 Si on cation sites, in a cell of 48 formula units, stress-free", "what_changes": "the element X", "about": "These values are gathered from the members' own records, and the series may have further members that aren't given here. A pair of members is compared in the methods that have both. The methods disagree on it if two put it in opposite orders, each by more than any stated margin, and it's otherwise too close to tell if one is within that margin. Signs are counted likewise. A percentage is null where the mean size is within the margin. Agreement between methods doesn't show that they're right.", "quantities": [{"quantity": "the wurtzite phase's static permittivity along c", "methods_and_checks": ["DFT, for one domain at 0 K, from structures that the learned potential PET-MAD proposed. Each functional has its own relaxations. Against measurements, the static permittivity of stress-free cells in r²SCAN+rVV10 had errors of −35 to +15% (9 values) in AlN and its alloys."], "members": [{"member": "Mg", "r²SCAN+rVV10": 9.31, "r²SCAN": 9.34, "PBEsol": 9.99, "LDA": 9.73, "HSE06": 9.31}, {"member": "Ca", "r²SCAN+rVV10": 9.95, "r²SCAN": 9.96, "PBEsol": 10.65, "LDA": 10.41, "HSE06": 9.87}, {"member": "Zn", "r²SCAN+rVV10": 9.54, "r²SCAN": 9.57, "PBEsol": 10.23, "LDA": 9.94, "HSE06": 9.52}, {"member": "Be", "r²SCAN+rVV10": 9.72, "r²SCAN": 9.76, "PBEsol": 10.37, "LDA": 10.08, "HSE06": 9.72}, {"member": "Sr", "r²SCAN+rVV10": 10.84, "r²SCAN": 10.96, "PBEsol": 11.45, "LDA": 11.18, "HSE06": 10.77}], "agreement": {"margin": 0.05, "all methods": {"on_each_member's_sign": {"agree": 5, "disagree": 0}, "on_each_pair's_order": {"agree": 10, "disagree": 0}}, "r²SCAN against r²SCAN+rVV10": {"on_each_member's_sign": {"agree": 5, "disagree": 0}, "on_each_pair's_order": {"agree": 10, "disagree": 0}, "mean_difference": 0.046, "mean_absolute_difference_as_percent_of_the_mean_size": 0.5, "mean_absolute_difference_in_changes_between_members_as_percent_of_their_mean_size": 6.6}, "PBEsol against r²SCAN+rVV10": {"on_each_member's_sign": {"agree": 5, "disagree": 0}, "on_each_pair's_order": {"agree": 10, "disagree": 0}, "mean_difference": 0.666, "mean_absolute_difference_as_percent_of_the_mean_size": 6.7, "mean_absolute_difference_in_changes_between_members_as_percent_of_their_mean_size": 6.3}, "LDA against r²SCAN+rVV10": {"on_each_member's_sign": {"agree": 5, "disagree": 0}, "on_each_pair's_order": {"agree": 10, "disagree": 0}, "mean_difference": 0.396, "mean_absolute_difference_as_percent_of_the_mean_size": 4.0, "mean_absolute_difference_in_changes_between_members_as_percent_of_their_mean_size": 8.6}, "HSE06 against r²SCAN+rVV10": {"on_each_member's_sign": {"agree": 5, "disagree": 0}, "on_each_pair's_order": {"agree": 10, "disagree": 0}, "mean_difference": -0.034, "mean_absolute_difference_as_percent_of_the_mean_size": 0.3, "mean_absolute_difference_in_changes_between_members_as_percent_of_their_mean_size": 6.6}}}, {"quantity": "the wurtzite phase's e33, in C/m²", "methods_and_checks": ["DFT, for one domain at 0 K, from structures that the learned potential PET-MAD proposed. Each functional has its own relaxations. Against measurements, the constants e of stress-free cells in r²SCAN+rVV10 had errors of −13 to +24% (14 values) in AlN and its alloys."], "members": [{"member": "Mg", "r²SCAN+rVV10": 1.49, "r²SCAN": 1.44, "PBEsol": 1.57, "LDA": 1.64, "HSE06": 1.5}, {"member": "Ca", "r²SCAN+rVV10": 1.52, "r²SCAN": 1.46, "PBEsol": 1.59, "LDA": 1.67, "HSE06": 1.51}, {"member": "Zn", "r²SCAN+rVV10": 1.4, "r²SCAN": 1.34, "PBEsol": 1.48, "LDA": 1.54, "HSE06": 1.41}, {"member": "Be", "r²SCAN+rVV10": 1.42, "r²SCAN": 1.36, "PBEsol": 1.52, "LDA": 1.6, "HSE06": 1.44}, {"member": "Sr", "r²SCAN+rVV10": 1.26, "r²SCAN": 1.21, "PBEsol": 1.35, "LDA": 1.42, "HSE06": 1.27}], "agreement": {"margin": 0.015, "all methods": {"on_each_member's_sign": {"agree": 5, "disagree": 0}, "on_each_pair's_order": {"agree": 9, "disagree": 0, "too_close_to_tell": 1}}, "r²SCAN against r²SCAN+rVV10": {"on_each_member's_sign": {"agree": 5, "disagree": 0}, "on_each_pair's_order": {"agree": 10, "disagree": 0}, "mean_difference": -0.056, "mean_absolute_difference_as_percent_of_the_mean_size": 3.9, "mean_absolute_difference_in_changes_between_members_as_percent_of_their_mean_size": 4.9}, "PBEsol against r²SCAN+rVV10": {"on_each_member's_sign": {"agree": 5, "disagree": 0}, "on_each_pair's_order": {"agree": 10, "disagree": 0}, "mean_difference": 0.084, "mean_absolute_difference_as_percent_of_the_mean_size": 5.9, "mean_absolute_difference_in_changes_between_members_as_percent_of_their_mean_size": 11.5}, "LDA against r²SCAN+rVV10": {"on_each_member's_sign": {"agree": 5, "disagree": 0}, "on_each_pair's_order": {"agree": 10, "disagree": 0}, "mean_difference": 0.156, "mean_absolute_difference_as_percent_of_the_mean_size": 11.0, "mean_absolute_difference_in_changes_between_members_as_percent_of_their_mean_size": 14.8}, "HSE06 against r²SCAN+rVV10": {"on_each_member's_sign": {"agree": 5, "disagree": 0}, "on_each_pair's_order": {"agree": 9, "disagree": 0, "too_close_to_tell": 1}, "mean_difference": 0.008, "mean_absolute_difference_as_percent_of_the_mean_size": 0.8, "mean_absolute_difference_in_changes_between_members_as_percent_of_their_mean_size": 9.8}}}, {"quantity": "the wurtzite phase's d33 with its plane clamped, in pm/V", "methods_and_checks": ["DFT, for one domain at 0 K, from structures that the learned potential PET-MAD proposed. Each functional has its own relaxations. Against measurements, the constants d of stress-free cells in r²SCAN+rVV10 had errors of −22 to +28% (9 values) in AlN and its alloys."], "members": [{"member": "Mg", "r²SCAN+rVV10": 4.1, "r²SCAN": 3.97, "PBEsol": 4.7, "LDA": 4.68, "HSE06": 4.18}, {"member": "Ca", "r²SCAN+rVV10": 4.56, "r²SCAN": 4.4, "PBEsol": 5.18, "LDA": 5.19, "HSE06": 4.58}, {"member": "Zn", "r²SCAN+rVV10": 3.67, "r²SCAN": 3.54, "PBEsol": 4.2, "LDA": 4.16, "HSE06": 3.76}, {"member": "Be", "r²SCAN+rVV10": 3.75, "r²SCAN": 3.61, "PBEsol": 4.36, "LDA": 4.37, "HSE06": 3.85}, {"member": "Sr", "r²SCAN+rVV10": 3.71, "r²SCAN": 3.6, "PBEsol": 4.31, "LDA": 4.3, "HSE06": 3.79}], "agreement": {"margin": 0.05, "all methods": {"on_each_member's_sign": {"agree": 5, "disagree": 0}, "on_each_pair's_order": {"agree": 8, "disagree": 0, "too_close_to_tell": 2}}, "r²SCAN against r²SCAN+rVV10": {"on_each_member's_sign": {"agree": 5, "disagree": 0}, "on_each_pair's_order": {"agree": 8, "disagree": 0, "too_close_to_tell": 2}, "mean_difference": -0.134, "mean_absolute_difference_as_percent_of_the_mean_size": 3.4, "mean_absolute_difference_in_changes_between_members_as_percent_of_their_mean_size": 5.1}, "PBEsol against r²SCAN+rVV10": {"on_each_member's_sign": {"agree": 5, "disagree": 0}, "on_each_pair's_order": {"agree": 8, "disagree": 0, "too_close_to_tell": 2}, "mean_difference": 0.592, "mean_absolute_difference_as_percent_of_the_mean_size": 15.0, "mean_absolute_difference_in_changes_between_members_as_percent_of_their_mean_size": 8.8}, "LDA against r²SCAN+rVV10": {"on_each_member's_sign": {"agree": 5, "disagree": 0}, "on_each_pair's_order": {"agree": 8, "disagree": 0, "too_close_to_tell": 2}, "mean_difference": 0.582, "mean_absolute_difference_as_percent_of_the_mean_size": 14.7, "mean_absolute_difference_in_changes_between_members_as_percent_of_their_mean_size": 14.7}, "HSE06 against r²SCAN+rVV10": {"on_each_member's_sign": {"agree": 5, "disagree": 0}, "on_each_pair's_order": {"agree": 8, "disagree": 0, "too_close_to_tell": 2}, "mean_difference": 0.074, "mean_absolute_difference_as_percent_of_the_mean_size": 1.9, "mean_absolute_difference_in_changes_between_members_as_percent_of_their_mean_size": 7.8}}}, {"quantity": "the wurtzite phase's thickness coupling kt², in %", "methods_and_checks": ["DFT, for one domain at 0 K, from structures that the learned potential PET-MAD proposed. Each functional has its own relaxations. Against measurements, the coupling of stress-free cells in r²SCAN+rVV10 had errors of −4 to +94% (7 values) in AlN and its alloys."], "members": [{"member": "Mg", "r²SCAN+rVV10": 6.9, "r²SCAN": 6.5, "PBEsol": 7.7, "LDA": 8.2, "HSE06": 7.1}, {"member": "Ca", "r²SCAN+rVV10": 7.3, "r²SCAN": 6.8, "PBEsol": 8.0, "LDA": 8.6, "HSE06": 7.3}, {"member": "Zn", "r²SCAN+rVV10": 5.7, "r²SCAN": 5.3, "PBEsol": 6.4, "LDA": 6.8, "HSE06": 5.9}, {"member": "Be", "r²SCAN+rVV10": 5.8, "r²SCAN": 5.4, "PBEsol": 6.8, "LDA": 7.3, "HSE06": 6.0}, {"member": "Sr", "r²SCAN+rVV10": 4.6, "r²SCAN": 4.3, "PBEsol": 5.4, "LDA": 5.8, "HSE06": 4.8}], "agreement": {"margin": 0.15, "all methods": {"on_each_member's_sign": {"agree": 5, "disagree": 0}, "on_each_pair's_order": {"agree": 9, "disagree": 0, "too_close_to_tell": 1}}, "r²SCAN against r²SCAN+rVV10": {"on_each_member's_sign": {"agree": 5, "disagree": 0}, "on_each_pair's_order": {"agree": 9, "disagree": 0, "too_close_to_tell": 1}, "mean_difference": -0.4, "mean_absolute_difference_as_percent_of_the_mean_size": 6.6, "mean_absolute_difference_in_changes_between_members_as_percent_of_their_mean_size": 6.1}, "PBEsol against r²SCAN+rVV10": {"on_each_member's_sign": {"agree": 5, "disagree": 0}, "on_each_pair's_order": {"agree": 9, "disagree": 0, "too_close_to_tell": 1}, "mean_difference": 0.8, "mean_absolute_difference_as_percent_of_the_mean_size": 13.2, "mean_absolute_difference_in_changes_between_members_as_percent_of_their_mean_size": 10.6}, "LDA against r²SCAN+rVV10": {"on_each_member's_sign": {"agree": 5, "disagree": 0}, "on_each_pair's_order": {"agree": 9, "disagree": 0, "too_close_to_tell": 1}, "mean_difference": 1.28, "mean_absolute_difference_as_percent_of_the_mean_size": 21.1, "mean_absolute_difference_in_changes_between_members_as_percent_of_their_mean_size": 13.6}, "HSE06 against r²SCAN+rVV10": {"on_each_member's_sign": {"agree": 5, "disagree": 0}, "on_each_pair's_order": {"agree": 9, "disagree": 0, "too_close_to_tell": 1}, "mean_difference": 0.16, "mean_absolute_difference_as_percent_of_the_mean_size": 2.6, "mean_absolute_difference_in_changes_between_members_as_percent_of_their_mean_size": 6.1}}}, {"quantity": "the wurtzite phase's C33, in GPa", "methods_and_checks": ["DFT, for one domain at 0 K, from structures that the learned potential PET-MAD proposed. Each functional has its own relaxations. Against measurements, the stiffness of stress-free cells in r²SCAN+rVV10 had errors of −16 to +14% (19 values) in AlN and its alloys."], "members": [{"member": "Mg", "r²SCAN+rVV10": 363.0, "r²SCAN": 362.0, "PBEsol": 334.0, "LDA": 349.0, "HSE06": 359.0}, {"member": "Ca", "r²SCAN+rVV10": 333.0, "r²SCAN": 332.0, "PBEsol": 307.0, "LDA": 321.0, "HSE06": 331.0}, {"member": "Zn", "r²SCAN+rVV10": 381.0, "r²SCAN": 379.0, "PBEsol": 352.0, "LDA": 370.0, "HSE06": 376.0}, {"member": "Be", "r²SCAN+rVV10": 378.0, "r²SCAN": 377.0, "PBEsol": 349.0, "LDA": 365.0, "HSE06": 374.0}, {"member": "Sr", "r²SCAN+rVV10": 339.0, "r²SCAN": 336.0, "PBEsol": 313.0, "LDA": 329.0, "HSE06": 336.0}], "agreement": {"margin": 1.5, "all methods": {"on_each_member's_sign": {"agree": 5, "disagree": 0}, "on_each_pair's_order": {"agree": 10, "disagree": 0}}, "r²SCAN against r²SCAN+rVV10": {"on_each_member's_sign": {"agree": 5, "disagree": 0}, "on_each_pair's_order": {"agree": 10, "disagree": 0}, "mean_difference": -1.6, "mean_absolute_difference_as_percent_of_the_mean_size": 0.4, "mean_absolute_difference_in_changes_between_members_as_percent_of_their_mean_size": 3.7}, "PBEsol against r²SCAN+rVV10": {"on_each_member's_sign": {"agree": 5, "disagree": 0}, "on_each_pair's_order": {"agree": 10, "disagree": 0}, "mean_difference": -27.8, "mean_absolute_difference_as_percent_of_the_mean_size": 7.7, "mean_absolute_difference_in_changes_between_members_as_percent_of_their_mean_size": 6.7}, "LDA against r²SCAN+rVV10": {"on_each_member's_sign": {"agree": 5, "disagree": 0}, "on_each_pair's_order": {"agree": 10, "disagree": 0}, "mean_difference": -12.0, "mean_absolute_difference_as_percent_of_the_mean_size": 3.3, "mean_absolute_difference_in_changes_between_members_as_percent_of_their_mean_size": 7.4}, "HSE06 against r²SCAN+rVV10": {"on_each_member's_sign": {"agree": 5, "disagree": 0}, "on_each_pair's_order": {"agree": 10, "disagree": 0}, "mean_difference": -3.6, "mean_absolute_difference_as_percent_of_the_mean_size": 1.0, "mean_absolute_difference_in_changes_between_members_as_percent_of_their_mean_size": 5.2}}}]}